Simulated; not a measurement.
{"formula": "ZnV2O6", "space_group": "C2/m", "property": "point defect", "of": {"defect": "Cl on O's site", "site": ["O", "4i", 0.3458, 0, 0.8888]}, "method": {"name": "r²SCAN supercell at one k-point, searched from several starting structures in PBEsol, corrected for its size, and set against HSE06's band edges, with the energies of the states that are stable or nearly so from a larger supercell of 144 atoms", "program": "VASP 6.6.1, with our DFT code for the band edges and the permittivity, and pydefect 0.10.1 for the correction", "known_error": "Twenty donors' levels were 0.15 eV from measured ones on average, but the seven deeper than 0.1 eV were 0.4 off and the worst 1.4; formation energies were 0.5 eV off for Schottky and Frenkel pairs, nearly all in halides, and a like calculation of neutral oxygen vacancies was 0.8 eV off; those tests had no larger supercell."}, "notes": ["Only the nearest neighbours are listed, so longer bonds may be left out. An element's sites are numbered in the order in which the structure lists them. In such a compound of V, HSE06's gap may be too wide as well as too narrow, and the levels' depths err with it. The edges' error also passes into the formation energies of charged states, and of those with a shallow or localised carrier.", "The remaining notes are on the crystal's structure and ground state.", "A measured crystal that otherwise matches it is reported with a distortion to a lower symmetry, which the calculated one lacks.", "In our tests on thirteen oxides of pentavalent V, the gap in r²SCAN was from 13% narrower than the measured one to 30% wider, and more often wider."], "caution": "Some of these results are doubtful; see the notes after them.", "structure": {"cell": {"a": 9.265, "b": 3.478, "c": 6.632, "beta": 110.34}, "sites": [["Zn", "2a", 0, 0, 0], ["V", "4i", 0.1958, 0, 0.6607], ["O", "4i", 0.0379, 0, 0.7276], ["O", "4i", 0.3059, 0, 0.4325], ["O", "4i", 0.3458, 0, 0.8888]], "relaxed_in": "r²SCAN", "starting_structure": "a calculated one from the Materials Project"}, "values": {"host_band_gap_eV": 3.81, "stable_charges": [1, 0], "transition_levels": [{"charges": "+1/0", "above_valence_band_eV": 2.38, "below_conduction_band_eV": 1.43}], "formation_energy_with_fermi_level_at_valence_band_top_eV": {"+1": -1.22, "0": 1.17}, "formation_energy_with_fermi_level_in_mid_gap_eV": 0.69, "growth_for_these_energies": {"favours_the_defect": "most", "chemical_potentials_from_elements_at_0_K_eV": {"Cl": -1.2, "O": -1.38}, "in_equilibrium_with": ["Cl₂ gas at 1000 K and 1 bar", "solid Zn₂V₂O₇ from the Materials Project", "solid V₆O₁₃ from the Materials Project"]}, "unpaired_electrons": {"+1": 0, "0": 1}, "capture_of_a_carrier": {"charge_before": 0, "captures": "hole", "zero_phonon_line_eV": 2.38, "relaxation_energy_eV": 0.43, "mean_phonon_energy_meV": 92, "huang_rhys_factor": 4.7, "classical_barrier_to_nonradiative_capture_eV": 2.2, "emission_peak_if_radiative_eV": 1.95, "emission_width_at_300_K_eV": 0.48}}, "ground_state": {"method": "r²SCAN", "program": "our DFT code", "energy_above_hull_meV_per_atom": 4, "magnetic_order": "none"}, "repeats": [{"of": "the study of a defect", "report": ["With r²SCAN, our DFT code recomputed the charge states that are stable or nearly so, on VASP's structures, with its own PAW files and elemental energies. The conditions of growth, the permittivity and HSE06's shift of the band edges weren't recomputed. Our DFT code's orbitals weren't examined, so VASP's runs decide which states count, and which of them move with a band edge. The larger supercell wasn't repeated, so our DFT code's energies are the first one's, with the changes that VASP found in the larger. VASP's values are in brackets. Counting from the valence-band top, it has (+1/0) at 2.46 eV (2.38 eV). The defect's formation energy in mid-gap is 0.61 eV (0.69 eV), and its emission peaks at 1.97 eV (1.95 eV). The band is 0.51 eV wide (0.48 eV) at 300 K, but that keeps the phonons' energy from VASP's forces. The light is that of the transition that was picked from VASP's levels, and its relaxation is 0.48 eV (0.43 eV). Only the reported site was repeated, and not the comparison of the sites.", "VASP finds no acceptor level, and the states that our DFT code repeated give none.", "The repeat doesn't remove any doubt that the notes give."], "run_times": {"this_calculation": ["Our DFT code, r²SCAN single point, 5 runs (72 atoms, 1 k-point): from 18 s (charged cell) to 35 s (spin-polarised) on 4 vCPUs (AMD EPYC), summing to 1.9 min.", "pydefect, finite-size charge corrections, 3 runs: 1 to 3 s each on 4 vCPUs (AMD EPYC), summing to 6 s.", "Our DFT code, r²SCAN single point with band energies, 2 runs (9 atoms, 240 k-points): 12 s (bands at 18 k-points) and 12 s (bands at 26 k-points) on 4 vCPUs (AMD EPYC).", "Together these used 9.8 vCPU-minutes."]}}], "notes_on_the_results": {"notes": ["Charges from +1 to −1 were calculated, in a supercell of 72 atoms whose images lie 9.6 Å apart. There, at one mean-value k-point, away from Γ, VASP relaxed 24 defect structures with PBEsol, and then, with r²SCAN, the best at each charge that the defect held. A relaxation stops, often at its first step in the second functional, once it is predicted to gain under 4 meV more in the first or 8 meV in the second, and that gain is counted. One that runs out of steps may have up to 50 meV left. The size correction (after Kumagai and Oba) uses a static permittivity of 10 to 27 by axis. Each of three sites of O had its own search through the charges. The numbers here are for the site O3, on which the defect costs least in r²SCAN, to within 0.05 eV, at a charge of 0.", "Aligned by the mean electrostatic potential, HSE06's valence-band top lies 0.71 eV below r²SCAN's, and its conduction-band bottom 0.53 eV above r²SCAN's, whose gap is 2.58 eV with the supercell's settings. Unless it is said below, a deep level stays put while those edges move, so its depth changes by that edge's shift.", "With r²SCAN, VASP also relaxed the states that are stable or nearly so in a larger supercell, of 144 atoms whose images lie 12.6 Å apart, and corrected them likewise. That changed their energies by +0.02 eV at +1, −0.01 eV at 0 and −0.02 eV at 0 with the electron trapped. The results include those changes, while the structures, the relaxation that follows a capture and any other state's energy are the first cell's. Counting from the valence-band top, the first cell alone gave (+1/0) at 2.41 eV.", "At a charge of +1, it has 2 Zn at 2.36 to 2.41 Å, 1 V at 2.40 Å and 4 O at 2.80 to 2.86 Å, where O had 1 V at 1.66 Å, 2 Zn at 2.21 Å and 4 O at 2.68 to 2.73 Å. At a charge of 0, with one unpaired electron and 73% of the atoms' spin on two V, it has 2 Zn at 2.37 to 2.40 Å, 1 V at 2.41 Å and 3 O at 2.83 to 2.87 Å, where O had 1 V at 1.66 Å, 2 Zn at 2.21 Å and 3 O at 2.68 to 2.73 Å.", "These energies put the crystal 4 meV per atom above its competing phases of other formulas, which is within the functional's error, so it is taken as level with them, which narrows the chemical potentials' range or fixes them.", "At a charge of 0 the defect can capture a hole from the valence-band top, which frees 2.38 eV. The atoms then move, by 1.3 amu^½ Å in mass-weighted distance, and give 0.43 eV to phonons, so the emission peaks at 1.95 eV. Of that relaxation, 0.22 eV is the correction for the cell's size, mostly for the ions' polarisation beyond it. The motion and its forces are only those within the cell. By the forces that set off that motion, the phonons' mean energy is 92 meV, and so the Huang–Rhys factor is 4.7. That makes the band 0.47 eV wide at half its height in the cold, and 0.48 eV at 300 K. The two states' parabolas cross 2.2 eV up, which is the classical barrier to capture without light. Any error in HSE06's gap passes into these energies. Stiff modes rule the phonons' mean energy, so the Huang–Rhys factor is a lower bound. In our tests in GaN, this method's emission peaks were 0.15 to 0.9 eV too low.", "At a charge of −1 the extra electrons spread widely from each of the search's usual starting structures that settled in PBEsol, whose conduction band lies too low. So three distorted starting structures were relaxed again at a k-point where that band lies 0.10 eV higher. None gave a settled structure with those electrons localised in the gap. A DX centre isn't ruled out.", "The levels on the other sites are only for information, and are from r²SCAN's energies in the first supercell, counted from HSE06's valence-band top. On O1 it costs 0.79 eV more in mid-gap, and has (+1/0) at 2.30 eV. On O2 it costs 2.00 eV more in mid-gap, and has (+1/0) at 3.20 eV.", "Cl₂ and O₂ are taken as no richer than at 1000 K and 1 bar, and all else is at 0 K. With the Fermi level less than 1.22 eV above the valence-band top its energy is below zero, so it would form until it had pushed the Fermi level back."]}, "run_times": {"this_property": ["Our DFT code, r²SCAN single point (9 atoms, 108 k-points): 6 s on 4 vCPUs (AMD EPYC).", "Our DFT code, HSE06 single point with band energies (9 atoms, 108 k-points, bands at 6 k-points): 59 s on 16 vCPUs (AMD EPYC).", "Our DFT code, r²SCAN single point with band energies (9 atoms, 240 k-points, bands at 4 k-points): 9 s on 4 vCPUs (AMD EPYC).", "Our DFT code, r²SCAN DFPT Γ-point phonons, permittivity and Born charges with their ground state (9 atoms, 144 k-points, further k-points of its own for the field's response): 16 s on 16 vCPUs (AMD EPYC).", "pydefect, finite-size charge corrections, 31 runs: 2 to 3 s each on 4 vCPUs, summing to 65 s.", "Its runs, timed or not, include those on the perfect crystal, and any on an element, but not those behind its hull of competing phases."]}}